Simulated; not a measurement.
{"series": "Guests making the same hops into vacancies of amorphous Hf₄₁Si₁₁N₄₈, in which only the guest changes", "guest": "Bi", "host": "amorphous Hf₄₁Si₁₁N₄₈", "what": "One Bi atom on a site of Hf, hopping into a vacancy of that site's element beside it. A real glass needn't diffuse by vacancies, which can close up, above all when it's warm.", "method": "Plane-wave PAW DFT in our DFT code, in neutral cells at the host's own lattice, with a Gaussian smearing of 0.1 eV and no vibrational terms. r²SCAN relaxed the atoms to about 0.025 eV/Å, and ran climbing-image elastic bands to 0.06, at the one k-point (¼, ¼, ¼) and without the program's default test that a top has only one unstable direction. Its energies are single points with a search for lower electronic states, on a shifted 2×2×2 mesh, with a smooth cutoff centred on 510 eV, and are extrapolated to no smearing. PBEsol and RPBE have the same structures, scaled to the host's volume in that functional, with no relaxation or search of their own, so a very low barrier can come out negative. They start from r²SCAN's state, or for a foreign guest from V to Ni afresh, with a moment on it.", "search": "The learned potential PET-MAD-S 1.6 tried 24 random vacancies, each with up to three of its nearest like atoms. 21 stayed open at both ends of a hop with a barrier, and each took its easiest such hop. r²SCAN ran 12 of them for the host's own atom, and these are among those that it confirmed. So they aren't a fair sample of all its sites, and probably favour that atom over a guest. A guest starts from that atom's band. The potential also relaxed three bowed paths for it, and r²SCAN ran the lowest that went another way, if that was about as low. Other neighbours' hops, and the vacancy's way back round the guest, weren't tried.", "definitions": "The substitution energy is that of exchanging a host atom for the guest, with both elements as reservoirs. It and the binding count from any lower state to which the host relaxed once its atom was put back (host_settled_by_eV). A vacancy's formation energy is against its own element too. The binding is positive where the guest makes the vacancy cheaper to form. The barrier is the path's top over its start. The activation over the host's own atom is the guest's barrier, less that atom's on the same hop and less the binding. An element's reference is its crystal, relaxed in each functional: rhombohedral Bi; hexagonal close-packed Hf. A rate is (kT/h) exp(−barrier/kT), with that prefactor assumed, for a guest that is already at the start. It ignores the hop back, and so is no rate of diffusion. Neighbours lie within 0.45 Å of the sum of the two covalent radii. Charges and volumes are Bader's, and are null where the program warned of unstable basins at or beside the guest, and for Be, whose charges proved erratic. Moments are Hirshfeld's, and in a host that is otherwise no magnet a small one on the cell alone may be an artefact. atoms_near lists those within 3.6 Å of the guest, by their x, y and z from it in Å. band is at the one k-point, and gives each image's distance of the guest from its start in Å, and its energy in eV. Of the other bands, an unfinished one was usually stopped as too high, so its top is no saddle, and one to no well ends under 0.05 eV below its top. band's_warnings are the program's own codes. estimated_change_at_a_relaxed_volume_eV comes from the pressures and the bulk modulus, and isn't included in any value.", "lab_check": "This sort of host hasn't been checked. In metallic glasses, changes between guests in the main method's mean activation over the host's own atom missed those in measured activation energies of diffusion by 105% of their size.", "known_errors": "Sites differ, and one guest's barriers in one host scatter by a median 60% of their mean. A missed path leaves a barrier too high. Twice as many bowed paths from another seed moved 48 barriers by a mean of 0.000 eV (0.0% of their mean size). Going from the one k-point to the mesh moved 1309 barriers of voids and vacancies by a mean of 0.05 eV (5% of their mean size), and a 3×3×3 mesh then moved 16 voids' barriers by a mean of 0.02 eV (1% of their mean size). VASP's r²SCAN, on the same structures, differed from 23 barriers by a mean of 0.005 eV (0.5% of their mean size). The test of a top's order left 13 voids' barriers unchanged, 12 of them in metallic glasses. Three more, in trial cells of nitrides, gave no comparison, as the repeat found a lower start. No larger cell was tried.", "the_host": {"cells": "3 periodic cells with no surface, chosen from four or five for a low energy and no strong Bragg peak, though so small a cell can be partly ordered or demixed. Learned potentials quenched them from the melt (NEP89, under 1 GPa, at about 600 K/ps; PET-MAD-S 1.6 at about 300 K/ps), with springs to keep hot anions from pairing. The learned PET-MAD-S 1.6 annealed each briefly and kept whichever of 430 or more local disturbances, swaps of unlike atoms among them, lowered it, and r²SCAN relaxed it to about zero stress. Such a glass can still settle further, and a deposited film can be more porous, less pure or crystalline.", "atoms_in_a_cell": {"Hf": 46, "N": 54, "Si": 12}, "in_r²SCAN_without_spin": {"density_g_cm3": 9.89, "one_cell's_rough_bulk_modulus_GPa": 170, "states_at_the_Fermi_level_per_eV_and_atom": 0.15, "mean_Bader_charges_e": {"Hf": 2.19, "N": -1.85, "Si": -0.09}}}, "over_the_hops": {"on_Hf_sites": {"substitution_energy_eV": {"count": 4, "mean": {"r²SCAN": 4.42, "PBEsol": 4.3, "RPBE": 4.02}, "r²SCAN's_range": [3.13, 5.76], "r²SCAN's_standard_error": 0.54, "methods'_agreement_beyond_0.05_eV": {"on_each_member's_sign": {"agree": 4, "disagree": 0}, "on_each_pair's_order": {"agree": 5, "disagree": 0, "too_close_to_tell": 1}}}, "binding_to_the_vacancy_eV": {"count": 2, "mean": {"r²SCAN": -0.38, "PBEsol": -0.16, "RPBE": -0.26}, "r²SCAN's_range": [-1.84, 1.08], "r²SCAN's_standard_error": 1.46, "methods'_agreement_beyond_0.05_eV": {"on_each_member's_sign": {"agree": 2, "disagree": 0}, "on_each_pair's_order": {"agree": 1, "disagree": 0}}}, "barrier_eV": {"count": 4, "mean": {"r²SCAN": 0.8, "PBEsol": 0.72, "RPBE": 0.74}, "r²SCAN's_range": [0.17, 1.56], "r²SCAN's_standard_error": 0.35, "methods'_agreement_beyond_0.05_eV": {"on_each_member's_sign": {"agree": 4, "disagree": 0}, "on_each_pair's_order": {"agree": 5, "disagree": 0, "too_close_to_tell": 1}}}, "activation_over_the_host's_own_atom_eV": {"count": 2, "mean": {"r²SCAN": -0.4, "PBEsol": -0.72, "RPBE": -0.36}, "r²SCAN's_range": [-1.04, 0.23], "r²SCAN's_standard_error": 0.64, "methods'_agreement_beyond_0.05_eV": {"on_each_member's_sign": {"agree": 1, "disagree": 1}, "on_each_pair's_order": {"agree": 1, "disagree": 0}}}}}, "hops": [{"hop": 1, "cell": 1, "between_sites_of": "Hf", "barrier_eV": {"r²SCAN": 1.23, "PBEsol": 1.12, "RPBE": 1.2}, "end_over_start_eV": {"r²SCAN": 1.17, "PBEsol": 0.94, "RPBE": 1.16}, "substitution_energy_eV": {"r²SCAN": 5.76, "PBEsol": 5.5, "RPBE": 5.16}, "binding_to_the_vacancy_eV": {"r²SCAN": 1.08, "PBEsol": 1.13, "RPBE": 0.96}, "activation_over_the_host's_own_atom_eV": {"r²SCAN": -1.04, "PBEsol": -1.21, "RPBE": -0.91}, "barrier_of_the_host's_own_atom_eV": {"r²SCAN": 1.19, "PBEsol": 1.19, "RPBE": 1.15}, "vacancy's_formation_energy_with_no_guest_eV": {"r²SCAN": 2.81, "PBEsol": 3.36, "RPBE": 2.31}, "log10_of_the_hop's_rate_per_s": {"100 °C": {"r²SCAN": -3.8, "PBEsol": -2.2, "RPBE": -3.3, "spread": 1.6}, "400 °C": {"r²SCAN": 3.9, "PBEsol": 4.8, "RPBE": 4.1, "spread": 0.9}}, "in_r²SCAN": {"with_no_vacancy": {"distance_from_the_site_Å": 0.3, "neighbours": {"Hf": {"count": 8, "shortest_Å": 3.12, "mean_Å": 3.37}, "N": {"count": 3, "shortest_Å": 2.28, "mean_Å": 2.5}, "Si": {"count": 2, "shortest_Å": 2.6, "mean_Å": 2.75}}, "charge_e": 0.89, "volume_Å³": 19.4, "moment_μB": 0.0}, "at_the_start": {"neighbours": {"Hf": {"count": 5, "shortest_Å": 3.43, "mean_Å": 3.55}, "N": {"count": 3, "shortest_Å": 2.27, "mean_Å": 2.42}, "Si": {"count": 1, "shortest_Å": 2.74, "mean_Å": 2.74}}, "charge_e": 1.31, "volume_Å³": 20.3, "moment_μB": 0.0, "atoms_near": "N 1.13 -1.77 -0.87; N -0.79 1.03 -2.07; N 0.69 -0.82 2.30; N -1.37 1.57 1.78; Si -2.50 -1.12 -0.09; N 0.25 3.01 -0.23; N 3.04 0.07 0.22; Si 0.46 -3.02 0.19; Si -0.96 2.60 -1.42; Hf 2.59 0.31 2.23; Hf -0.41 0.59 3.37; Hf -1.44 -2.51 2.11"}, "at_the_top": {"neighbours": {"Hf": {"count": 5, "shortest_Å": 3.23, "mean_Å": 3.37}, "N": {"count": 3, "shortest_Å": 2.15, "mean_Å": 2.31}}, "charge_e": 1.49, "volume_Å³": 20.7, "moment_μB": 0.0}, "moving_most_across_the_top": "the guest", "at_the_end": {"neighbours": {"Hf": {"count": 5, "shortest_Å": 3.22, "mean_Å": 3.34}, "N": {"count": 5, "shortest_Å": 2.18, "mean_Å": 2.41}}, "charge_e": 1.56, "volume_Å³": 19.9, "moment_μB": 0.0}, "jump_Å": 2.06, "neighbours_left_behind": 6, "other_atoms_that_moved_over_1_Å": [], "band": [[0.0, 0.0], [0.3, 0.17], [0.7, 0.59], [1.2, 1.11], [1.6, 1.28], [2.0, 1.19], [2.0, 1.24], [2.1, 1.19]], "band's_warnings": ["neb_end_point"], "moved_with_spin": false, "rise_in_the_cell's_pressure_from_start_to_top_GPa": 0.18, "estimated_change_at_a_relaxed_volume_eV": {"barrier": -0.01}}}, {"hop": 2, "cell": 1, "between_sites_of": "Hf", "left_the_site": "With no vacancy beside it, the guest slid 1.3 Å off the site.", "no_binding": "The guest's places with and without the vacancy are 1.2 Å apart, so the difference between two sites might count as binding.", "doubts": ["Some of these results are doubtful; see the notes after them."], "barrier_eV": {"r²SCAN": 0.17, "PBEsol": 0.19, "RPBE": 0.14}, "end_over_start_eV": {"r²SCAN": -0.04, "PBEsol": 0.16, "RPBE": -0.02}, "substitution_energy_eV": {"r²SCAN": 3.13, "PBEsol": 3.24, "RPBE": 2.99}, "barrier_of_the_host's_own_atom_eV": {"r²SCAN": 1.35, "PBEsol": 1.35, "RPBE": 1.36}, "vacancy's_formation_energy_with_no_guest_eV": {"r²SCAN": 2.23, "PBEsol": 2.63, "RPBE": 1.91}, "log10_of_the_hop's_rate_per_s": {"100 °C": {"r²SCAN": 10.6, "PBEsol": 10.4, "RPBE": 11.0, "spread": 0.6}, "400 °C": {"r²SCAN": 11.9, "PBEsol": 11.8, "RPBE": 12.1, "spread": 0.3}}, "in_r²SCAN": {"with_no_vacancy": {"distance_from_the_site_Å": 1.3, "neighbours": {"Hf": {"count": 6, "shortest_Å": 2.88, "mean_Å": 3.19}, "Si": {"count": 1, "shortest_Å": 2.75, "mean_Å": 2.75}}, "charge_e": -0.46, "volume_Å³": 29.2, "moment_μB": 0.0}, "at_the_start": {"neighbours": {"Hf": {"count": 7, "shortest_Å": 2.94, "mean_Å": 3.4}, "N": {"count": 1, "shortest_Å": 2.38, "mean_Å": 2.38}, "Si": {"count": 1, "shortest_Å": 2.85, "mean_Å": 2.85}}, "charge_e": 0.31, "volume_Å³": 28.0, "moment_μB": 0.0}, "at_the_top": {"neighbours": {"Hf": {"count": 3, "shortest_Å": 2.99, "mean_Å": 3.05}, "N": {"count": 1, "shortest_Å": 2.35, "mean_Å": 2.35}}, "charge_e": 0.5, "volume_Å³": 27.3, "moment_μB": 0.0, "atoms_near": "N 2.31 0.09 -0.43; N -0.74 -0.92 2.46; N -2.86 -0.63 -0.56; Hf 1.88 2.32 0.15; Hf 2.03 -2.04 -0.86; Hf -2.61 -0.59 1.67; N 0.87 2.42 -1.92; N 1.50 -2.63 1.26; N -1.76 1.30 -2.46; Si -1.93 2.57 1.01; Si 0.89 -1.22 -3.14"}, "moving_most_across_the_top": "the guest", "at_the_end": {"neighbours": {"Hf": {"count": 5, "shortest_Å": 2.85, "mean_Å": 3.31}, "Si": {"count": 2, "shortest_Å": 2.73, "mean_Å": 2.76}}, "charge_e": -0.3, "volume_Å³": 30.9, "moment_μB": 0.0}, "jump_Å": 1.41, "neighbours_left_behind": 5, "other_atoms_that_moved_over_1_Å": [], "band": [[0.0, 0.0], [0.1, 0.07], [0.3, 0.17], [0.6, 0.23], [0.9, 0.16], [1.1, 0.07], [1.2, 0.08], [1.3, 0.07], [1.4, 0.02], [1.4, -0.02], [1.4, -0.04]], "moved_with_spin": false, "rise_in_the_cell's_pressure_from_start_to_top_GPa": 0.13, "estimated_change_at_a_relaxed_volume_eV": {"barrier": -0.01}}, "notes_on_the_results": {"doubts": ["At the end, the guest lies over 1 Å from its place in the hop of the host's own atom."]}}, {"hop": 3, "cell": 2, "between_sites_of": "Hf", "no_binding": "The guest's places with and without the vacancy are 1.1 Å apart, so the difference between two sites might count as binding.", "doubts": ["Some of these results are doubtful; see the notes after them."], "barrier_eV": {"r²SCAN": 1.56, "PBEsol": 1.42, "RPBE": 1.39}, "end_over_start_eV": {"r²SCAN": 1.37, "PBEsol": 1.23, "RPBE": 1.1}, "substitution_energy_eV": {"r²SCAN": 4.39, "PBEsol": 4.11, "RPBE": 3.82}, "barrier_of_the_host's_own_atom_eV": {"r²SCAN": 2.84, "PBEsol": 2.73, "RPBE": 2.54}, "log10_of_the_hop's_rate_per_s": {"100 °C": {"r²SCAN": -8.2, "PBEsol": -6.3, "RPBE": -5.8, "spread": 2.4}, "400 °C": {"r²SCAN": 1.5, "PBEsol": 2.5, "RPBE": 2.8, "spread": 1.3}}, "in_r²SCAN": {"with_no_vacancy": {"distance_from_the_site_Å": 0.4, "neighbours": {"Hf": {"count": 8, "shortest_Å": 3.23, "mean_Å": 3.48}, "N": {"count": 1, "shortest_Å": 2.24, "mean_Å": 2.24}, "Si": {"count": 2, "shortest_Å": 2.82, "mean_Å": 2.85}}, "charge_e": 0.72, "volume_Å³": 23.6, "moment_μB": 0.0}, "at_the_start": {"neighbours": {"Hf": {"count": 5, "shortest_Å": 3.01, "mean_Å": 3.4}, "N": {"count": 2, "shortest_Å": 2.2, "mean_Å": 2.22}, "Si": {"count": 1, "shortest_Å": 2.86, "mean_Å": 2.86}}, "charge_e": 0.91, "volume_Å³": 25.0, "moment_μB": 0.0, "atoms_near": "N -2.04 0.27 0.79; N 0.64 -1.97 0.86; N 2.39 -0.67 -1.29; Si 1.36 1.62 1.92; N 1.07 1.85 -1.94; Hf 0.81 0.01 -2.90; N -2.00 -2.66 -0.68; Hf -2.97 -1.60 0.74; Hf 2.68 -2.15 0.33; Si 0.36 0.03 3.45; Hf 1.66 3.07 -0.50; Hf -2.14 0.74 2.72"}, "at_the_top": {"neighbours": {"Hf": {"count": 5, "shortest_Å": 3.24, "mean_Å": 3.42}, "N": {"count": 3, "shortest_Å": 2.17, "mean_Å": 2.35}}, "charge_e": 1.38, "volume_Å³": 21.9, "moment_μB": 0.0}, "moving_most_across_the_top": "N, 5.8 Å from the guest", "at_the_end": {"neighbours": {"Hf": {"count": 5, "shortest_Å": 3.22, "mean_Å": 3.43}, "N": {"count": 3, "shortest_Å": 2.17, "mean_Å": 2.37}}, "charge_e": 1.4, "volume_Å³": 21.8, "moment_μB": 0.0}, "jump_Å": 2.61, "neighbours_left_behind": 5, "other_atoms_that_moved_over_1_Å": [], "band": [[0.0, 0.0], [0.7, 0.72], [1.8, 0.68], [2.6, 1.0], [2.6, 1.01], [2.6, 1.48], [2.6, 1.27]], "other_bands'_tops_eV": ["1.48"], "moved_with_spin": false, "rise_in_the_cell's_pressure_from_start_to_top_GPa": 0.45, "estimated_change_at_a_relaxed_volume_eV": {"barrier": -0.03}}, "notes_on_the_results": {"doubts": ["The motion across the top is chiefly that of other atoms, so the barrier of the hopping atom's own step may differ.", "At the start, a host atom lies over 1 Å from its place in the hop of the host's own atom."]}}, {"hop": 4, "cell": 3, "between_sites_of": "Hf", "barrier_eV": {"r²SCAN": 0.23, "PBEsol": 0.15, "RPBE": 0.24}, "substitution_energy_eV": {"r²SCAN": 4.4, "PBEsol": 4.36, "RPBE": 4.1}, "binding_to_the_vacancy_eV": {"r²SCAN": -1.84, "PBEsol": -1.44, "RPBE": -1.49}, "activation_over_the_host's_own_atom_eV": {"r²SCAN": 0.23, "PBEsol": -0.23, "RPBE": 0.18}, "barrier_of_the_host's_own_atom_eV": {"r²SCAN": 1.84, "PBEsol": 1.82, "RPBE": 1.55}, "vacancy's_formation_energy_with_no_guest_eV": {"r²SCAN": 2.15, "PBEsol": 2.54, "RPBE": 1.77}, "log10_of_the_hop's_rate_per_s": {"100 °C": {"r²SCAN": 9.8, "PBEsol": 10.9, "RPBE": 9.7, "spread": 1.2}, "400 °C": {"r²SCAN": 11.4, "PBEsol": 12.1, "RPBE": 11.4, "spread": 0.7}}, "in_r²SCAN": {"with_no_vacancy": {"distance_from_the_site_Å": 0.9, "neighbours": {"Hf": {"count": 7, "shortest_Å": 2.92, "mean_Å": 3.29}, "N": {"count": 3, "shortest_Å": 2.22, "mean_Å": 2.4}}, "charge_e": 0.47, "volume_Å³": 25.9, "moment_μB": 0.0, "cell's_moment_μB": 0.3}, "at_the_start": {"neighbours": {"Hf": {"count": 8, "shortest_Å": 3.08, "mean_Å": 3.35}, "N": {"count": 4, "shortest_Å": 2.25, "mean_Å": 2.39}}, "charge_e": 1.57, "volume_Å³": 17.8, "moment_μB": 0.0}, "at_the_top": {"neighbours": {"Hf": {"count": 6, "shortest_Å": 3.16, "mean_Å": 3.27}, "N": {"count": 5, "shortest_Å": 2.32, "mean_Å": 2.41}}, "charge_e": 1.5, "volume_Å³": 19.9, "moment_μB": 0.0, "atoms_near": "N 0.66 -2.10 -0.75; N 1.72 -0.61 1.55; N -2.38 0.28 -0.37; N 0.12 0.26 -2.42; N -0.32 1.46 1.97; N -0.85 -1.82 2.33; Hf 1.93 -1.07 -2.25; Hf 0.39 -0.26 3.14; Hf -2.23 1.86 1.27; Hf 2.03 -2.50 0.77; Hf -2.07 0.54 -2.55; Hf 1.36 2.03 -2.50; N -2.02 -2.85 -0.32"}, "moving_most_across_the_top": "the guest", "jump_Å": 2.6, "neighbours_left_behind": 8, "other_atoms_that_moved_over_1_Å": [], "band": [[0.0, 0.0], [0.4, 0.19], [0.6, 0.24], [1.1, 0.23], [1.8, 0.16], [2.8, -0.41], [3.0, -0.35], [2.6, -0.22]], "band's_warnings": ["neb_end_point"], "moved_with_spin": false, "rise_in_the_cell's_pressure_from_start_to_top_GPa": -0.32, "estimated_change_at_a_relaxed_volume_eV": {"barrier": 0.01}}}], "run_times": ["r²SCAN relaxations and elastic bands in our DFT code, for a hop into a vacancy, 3 runs (111 atoms): 30 to 61 s each on one H200.", "searches for lower electronic states, and single points in r²SCAN, PBEsol and RPBE, in our DFT code, 4 runs (111 atoms): 88 to 155 s each on one H200.", "a search for paths on the learned potential PET-MAD-S 1.6, 4 runs (111 atoms): 514 to 796 s each on 4 vCPUs (AMD EPYC, Intel Xeon).", "r²SCAN relaxations and elastic bands in our DFT code, for a hop into a vacancy, 5 runs (111 atoms): 37 to 120 s each on one H100.", "searches for lower electronic states, and single points in r²SCAN, PBEsol and RPBE, in our DFT code, 11 runs (111 to 112 atoms): 36 to 122 s each on one H100.", "r²SCAN relaxations in our DFT code, of a guest on the host's site, 4 runs (112 atoms): 261 to 523 s each on 8 vCPUs (AMD EPYC 9755).", "r²SCAN relaxation of an element's crystal in our DFT code, 2 runs (2 atoms): 15 to 18 s each on 8 vCPUs (AMD EPYC).", "PBEsol relaxation of an element's crystal in our DFT code, 2 runs (2 atoms): 10 to 12 s each on 8 vCPUs (AMD EPYC).", "RPBE relaxation of an element's crystal in our DFT code, 2 runs (2 atoms): 11 to 13 s each on 8 vCPUs (AMD EPYC)."]}